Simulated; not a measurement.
{"formula": "LuAgO2", "space_group": "P6_3/mmc", "property": "orbital make-up of the electronic states", "method": {"name": "r²SCAN, with Löwdin's projections of the states", "program": "our DFT code", "known_error": "In our tests on 61 crystals, our DFT code and VASP agreed within 0.05 eV on a centre and 1 point on a share nine times in ten, but another choice of orbitals often changes a share by 10 to 60% of itself, and typically moves a centre by 0.1 eV, or by 0.3 for an early metal's d and 0.7 for a metal's p."}, "notes": ["Our DFT code projects the states on free atoms' orbitals, made orthogonal by Löwdin's method, and our own script averages over energy, so counts and shares are approximate.", "A shell's centre is the mean energy of the middle 80% of its filled states, over all its element's atoms, and its marks are the means around their 10% and 90% points. Its count includes its share of the bonds, so a formally empty shell has one too.", "What a shell has below the lowest energy that is counted, as in the 2s bands of N, O and F, is left out, so its count can be short.", "Energies are from the valence-band top, and states are counted down to −12 eV. A shell may have gaps between its marks, so its centre is a mean and needn't be a level. Weight in a distant band can pull a mark far out, and the centre too.", "The shares of the highest filled and the lowest empty state are means over any states that are degenerate with them. Those within 0.3 eV can differ, since a flatter band nearby can outweigh that state.", "The d shell of Lu is wide enough to take in part of the neighbours' states, so its weight in the filled states can be too high.", "r²SCAN puts Lu's filled 4f levels too high, so their centre is too shallow, and their share of the highest filled states can be too high.", "These states are calculated without spin–orbit coupling, which would split Lu 4f.", "The remaining notes are on the crystal's structure and ground state.", "r²SCAN puts Cu's and Ag's filled d levels too high, so such a compound's gap is typically 0.8 to 1.5 eV too narrow, and can close."], "caution": "Some of these results are doubtful; see the notes after them.", "values": {"filled_shells": {"Ag 4d": {"electrons_per_atom": 9.7, "centre_eV": -2.63, "lower_mark_eV": -4.3, "upper_mark_eV": -0.9}, "Lu 5d": {"electrons_per_atom": 1.2, "centre_eV": -3.18, "lower_mark_eV": -4.8, "upper_mark_eV": -1.2}, "Lu 4f": {"electrons_per_atom": 14.0, "centre_eV": -2.15, "lower_mark_eV": -2.6, "upper_mark_eV": -1.6}, "O 2p": {"electrons_per_atom": 5.0, "centre_eV": -2.76, "lower_mark_eV": -4.7, "upper_mark_eV": -0.7}}, "shares_within_0.3_eV_of_the_valence_band_top_percent": {"Ag 4d": 45, "O 2p": 35, "Lu 4f": 4, "Lu 5d": 2, "the rest": 14}, "shares_within_0.3_eV_of_the_conduction_band_bottom_percent": {"Ag 4d": 20, "O 2p": 16, "Lu 5d": 1, "the rest": 63}, "shares_of_the_highest_filled_state_percent": {"Ag 4d": 49, "O 2p": 33, "Lu 4f": 4, "the rest": 15}, "shares_of_the_lowest_empty_state_percent": {"Ag 4d": 22, "O 2p": 12, "Lu 5d": 1, "the rest": 66}}, "structure": {"cell": {"a": 3.4, "c": 12.464}, "sites": [["Ag", "2c", "1/3", "2/3", 0.25], ["Lu", "2a", 0, 0, 0], ["O", "4f", "1/3", "2/3", 0.0841]], "relaxed_in": "r²SCAN", "starting_structure": "a calculated one from the Open Quantum Materials Database"}, "ground_state": {"method": "r²SCAN", "program": "our DFT code", "energy_above_hull_meV_per_atom": 0, "magnetic_order": "none"}, "notes_on_the_results": {"notes": ["The rest of the states lies in shells that aren't named, such as most elements' outer s, or in no orbital, as between the atoms. At the conduction-band bottom it is so large that the named shells are a poor description. Most metals' empty p shells aren't projected on, so their neighbours' counts and shares take in part of that weight."]}, "run_times": {"this_property": ["Our DFT code, r²SCAN single point with density of states (8 atoms, 243 k-points, 1,805-point k-mesh for the density of states): 37 s on 4 vCPUs (Intel Xeon)."]}}